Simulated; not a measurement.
{"formula": "Er2ReB6", "space_group": "Pbam", "property": "surface energy and work function", "of": {"face": "(0 4 1)", "termination": "B, with 2 B at 0.14 Å beneath it as cut"}, "method": {"name": "r²SCAN on a slab", "program": "our DFT code", "known_error": "In our r²SCAN tests, work functions were 0.2 eV too low on average and up to 0.7 (37 faces of 16 crystals), and five elements' mean surface energies within 21% of measurement; compounds' are untested."}, "notes": ["The surface stress is rough: in our test on one face of a metal, it went from 0.8 to 1.9 N/m with the mesh and the thickness.", "The cut breaks 30.8 Er–B (2.58 to 2.81 Å), 11.8 Re–B (2.34 to 2.40 Å), 10.7 Er–Er (3.16 to 3.65 Å), 7.1 B–B (1.78 to 1.83 Å) and 7.1 Er–Re (2.82 to 3.18 Å) bonds per nm², for the two new faces together.", "The slab is bare and stoichiometric. A learned potential (PET-OMat) chose its cut and starting positions, from which r²SCAN relaxed it. A reconstruction may have been missed, and no other thickness was tried.", "The values leave out spin–orbit coupling.", "The remaining notes are on the crystal's structure and ground state.", "Er is calculated as trivalent, with its 4f electrons held in the core, so their moment and levels are left out. Its PAW file is pslibrary's, regenerated with an added f projector that was set by agreement with VASP.", "The ground state's values with spin–orbit coupling are our DFT code's without it, plus the changes that VASP finds in r²SCAN, since our DFT code can't add it with our PAW files that hold 4f electrons in the core."], "structure": {"cell": {"a": 9.108, "b": 11.468, "c": 3.646}, "sites": [["Er", "4g", 0.0573, 0.1302, 0], ["Er", "4g", 0.1766, 0.414, 0], ["Re", "4g", 0.1384, 0.6793, 0], ["B", "4h", 0.0183, 0.2882, 0.5], ["B", "4h", 0.0531, 0.5669, 0.5], ["B", "4h", 0.0999, 0.9721, 0.5], ["B", "4h", 0.1306, 0.8148, 0.5], ["B", "4h", 0.208, 0.2351, 0.5], ["B", "4h", 0.2493, 0.5812, 0.5]], "relaxed_in": "r²SCAN", "starting_structure": "a calculated one from the Materials Project", "slab": {"atoms": 180, "thickness_A": 11.3, "surface_cell": {"a": 9.11, "b": 18.55, "gamma": 90.0}}}, "values": {"surface_energy_J_per_m2": 2.43, "work_function_eV": 3.88, "tensile_surface_stress_averaged_over_directions_N_per_m": 2.6, "outer_atoms_move_out_from_slab_middle_A": {"B": -0.33}}, "ground_state": {"method": "r²SCAN", "program": "our DFT code", "energy_above_hull_meV_per_atom": 0, "magnetic_order_without_4f_moments": "none"}, "run_times": {"this_property": ["The learned potential PET-OMat, first guess at the structure, which DFT may not use (36 atoms): 12 s on 4 vCPUs (AMD EPYC).", "The learned potential PET-OMat, screening and relaxations of candidate slabs, 4 runs: from 48 s (at most 112 atoms, 1 face) to 6.8 min (at most 200 atoms, 8 faces) on 16 vCPUs, summing to 12 min.", "Our DFT code, r²SCAN relaxation in a fixed cell, 3 runs (cell with vacuum): from 58 s (36 atoms, 40 k-points, 7 steps) to 11 min (180 atoms, 8 k-points, 15 steps) on 16 vCPUs (Intel Xeon), summing to 15 min.", "Our DFT code, r²SCAN single point, 6 runs: from 79 s (36 atoms, 600 k-points) to 6.6 min (36 atoms, 522 k-points) on 16 vCPUs (Intel Xeon), summing to 19 min.", "Together these used 12 vCPU-hours.", "These runs were for 3 cuts of its faces together."]}}